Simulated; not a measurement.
{"formula": "Sr2TiO4", "space_group": "I4/mmm", "property": "relaxed structure and ground state", "method": {"name": "PBE+D3", "program": "dft", "in_general": "The crystal is relaxed with density functional theory in a plane-wave PAW code, using PBE+D3, with spin. That is PBE, a GGA functional, with the D3(BJ) correction for dispersion forces. DFT starts from a learned potential's guess (PET-MAD or PET-OMat) where that lies near the starting structure, and from the starting structure too where the guess goes far. A few collinear magnetic orders are tried wherever a moment survives, and the relaxation keeps the starting symmetry unless such an order lowers it. All this is at 0 K, for perfectly ordered crystals, without zero-point energy, spin–orbit coupling or a Hubbard U."}, "structure": {"cell": {"a": 3.888, "c": 12.563}, "sites": [["Sr", "4e", 0, 0, 0.3543], ["Ti", "2a", 0, 0, 0], ["O", "4c", 0, 0.5, 0], ["O", "4e", 0, 0, 0.1589]], "relaxed_in": "PBE+D3", "starting_structure": "a measured one from the Crystallography Open Database", "before_relaxation": {"space_group": "I4/mmm", "cell": {"a": 3.884, "c": 12.6}, "sites": [["Sr", "4e", 0, 0, 0.355], ["Ti", "2a", 0, 0, 0], ["O", "4c", 0, 0.5, 0], ["O", "4e", 0, 0, 0.152]]}}, "values": {"volume_Å3_per_atom": 13.57, "density_g_per_cm3": 5.02, "formation_energy_eV_per_atom": -3.148, "band_gap_eV": 2.03, "least_direct_gap_eV": 2.18, "magnetic_order": "none"}, "measured": ["Measured at an unlisted temperature: a = 3.884 Å and c = 12.600 Å (Miwa et al., Journal of the European Ceramic Society, 2007; COD 1517788). The relaxed volume is 0.1% smaller. In the measured cell, the relaxed fractional coordinates put every atom within 0.09 Å of its measured place."], "notes_on_the_results": {"notes": ["Relaxed Sr₂TiO₄: space group I4/mmm, 7 atoms in the primitive cell, 13.57 Å³ per atom, 5.02 g/cm³", "Neighbours: Sr has 9 O (1 at 2.46, 4 at 2.67 and 4 at 2.75 Å). Ti has 6 O (4 at 1.94 and 2 at 2.00 Å) [TiO₆ octahedron]. O1 has 2 Ti at 1.94 Å (180° apart) and 4 Sr at 2.67 Å. O2 has 1 Ti at 2.00 Å and 5 Sr (1 at 2.46 and 4 at 2.75 Å). The shortest Sr–Ti distance is 3.30 Å, Sr–Sr 3.66 Å and Ti–Ti 3.89 Å.", "Formation energy: −3.148 eV per atom, from fcc Sr (space group Fm-3m), ω-Ti (space group P6/mmm; PBE+D3 puts this form 15 meV per atom lower than hcp Ti) and O₂ molecules.", "Magnetism: no moments survive from a start with parallel spins.", "Band gap (PBE+D3): 2.03 eV, indirect, from the zone-boundary point k = (0.5, 0.5, 0) to Γ. The least direct gap is 2.18 eV, at Γ. Here k is in the reciprocal axes of the conventional cell."]}, "run_times": {"this_calculation": ["PBE+D3 single point, 2 runs (7 atoms): 2 s (400 k-points) and 4 s (100 k-points, spin-polarised) on 4 vCPUs (Intel Xeon).", "PBE+D3 relaxation (7 atoms, 100 k-points, 6 steps): 7 s on 4 vCPUs (Intel Xeon).", "PBE+D3 single point with band energies, 2 runs (7 atoms, 100 k-points): 1 s (bands at 7 k-points) and 3 s (bands at 65 k-points) on 4 vCPUs (Intel Xeon).", "s-dftd3, D3 dispersion energies at several volumes (7 atoms): 2 s on 4 vCPUs (AMD EPYC).", "Together these used 76 vCPU-seconds."]}}